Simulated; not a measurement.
{"formula": "Li3Cr3SiO8", "space_group": "R-3m", "property": "band gap", "method": {"name": "HSE06, without phonons or spin–orbit coupling", "program": "dft", "known_error": "In our tests on 44 magnetic insulators of 3d metals, HSE06 missed the measured gap, mostly an edge of absorption, by 0.7 eV on average, and was usually too wide."}, "notes": ["Whether the gap is direct is judged in the zone of the magnetic cell, which is twice as large as the crystal's primitive cell and folds its bands.", "Excitations within a partly filled d shell can absorb light far below this gap.", "The remaining notes are on the crystal's structure and ground state.", "r²SCAN+U can choose the wrong magnetic order, or give one to a crystal that really has none."], "caution": "The crystal's structure or ground state is in some doubt; see the notes after the results.", "values": {"band_gap_eV": 4.98, "gap_type": "indirect", "least_direct_gap_eV": 5.04, "sizes_of_the_largest_moments_within_atomic_spheres_μB": {"Cr": 2.44}}, "structure": {"cell": {"a": 5.722, "c": 14.411}, "sites": [["Li", "9d", 0.5, 0, 0.5], ["Cr", "9e", 0.5, 0, 0], ["Si", "3a", 0, 0, 0], ["O", "6c", 0, 0, 0.2577], ["O", "18h", 0.1509, 0.8491, 0.0692]], "relaxed_in": "r²SCAN+U (U = 1 eV on Cr)", "starting_structure": "a calculated one from the Alexandria database"}, "ground_state": {"method": "r²SCAN+U", "program": "dft", "energy_above_hull_meV_per_atom": 31, "band_gap_eV": 3.45, "magnetic_order": "antiferromagnetic", "kind_of_order_is_decided_in_this_method": false}, "notes_on_the_results": {"notes": ["The remaining notes are on the crystal's structure and ground state.", "The magnetic order is undecided, since the lowest states are too close to rank with confidence.", "A non-collinear magnetic order, of which none was calculated, is likely to be lower.", "In its magnetic order, a distortion shifts atoms by up to 0.02 Å, which is averaged out in the structure that is given."]}, "run_times": {"this_property": ["HSE06 single point with band energies (30 atoms, 24 k-points, bands at 5 k-points, spin-polarised): 1.9 min on 16 vCPUs (Intel Xeon)."]}}